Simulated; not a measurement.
{"formula": "NaScVF6", "space_group": "P4_2nm", "property": "magnetic ground state among collinear orders", "method": {"name": "r²SCAN+U (U = 1 eV on V)", "program": "dft", "known_error": "On oxides and halides with a U in our tests, it told rightly whether a magnet has a net moment or is an antiferromagnet in 158 of 184, missed measured ordered moments by 0.3 μB on average, and gave an order to 10 of 11 that really have none. Its competing phases and elements may have used any of our builds. Put on one zero, their energies agreed within 0.13 meV per atom in nine of ten, but about one magnetic run in fifty ended in another state."}, "notes": ["The moments are spins alone, and a site's is that within a sphere whose radius is about 0.4 of its atom's shortest bond.", "In our tests on five chlorides and bromides, the gap in r²SCAN with a U was up to 1.5 eV too narrow. We have tested no fluoride, whose gap may be several eV too narrow."], "caution": "Some of these results are doubtful; see the notes after them.", "structure": {"cell": {"a": 4.915, "c": 9.778}, "sites": [["Na", "2a", 0, 0, 0], ["Sc", "2a", 0, 0, 0.3335], ["V", "2a", 0, 0, 0.6688], ["F", "4c", 0.1824, 0.1824, 0.4963], ["F", "4c", 0.201, 0.201, 0.1841], ["F", "4c", 0.2088, 0.2088, 0.8231]], "relaxed_in": "r²SCAN+U (U = 1 eV on V)", "starting_structure": "a calculated one from the Alexandria database"}, "values": {"magnetic_order": "ferromagnetic", "kind_of_order_is_decided_in_this_method": false, "net_moment_μB_per_formula_unit": 3.0, "magnetisation_T": 0.3, "site_moments_μB": {"V": 2.29}, "list_of_orders": [{"order": "spins opposed in none of the V–V pairs at 4.91 Å and all at 6.00 Å", "energy_meV_per_magnetic_atom": 0.0}, {"order": "spins opposed in none of the V–V pairs at 4.91 Å and half at 6.00 Å", "energy_meV_per_magnetic_atom": 0.0}, {"order": "parallel spins", "energy_meV_per_magnetic_atom": 0}, {"order": "spins opposed in half of the V–V pairs at 4.91 Å and half at 6.00 Å", "energy_meV_per_magnetic_atom": 0.2}, {"order": "spins opposed in all of the V–V pairs at 4.91 Å and half at 6.00 Å", "energy_meV_per_magnetic_atom": 0.2}]}, "ground_state": {"method": "r²SCAN+U", "program": "dft", "energy_above_hull_meV_per_atom": 8}, "notes_on_the_results": {"notes": ["By their coarse meshes of k-points, the list's energies can be several meV off.", "The lowest orders that were compared lie within 1 meV per magnetic atom of each other, so in this method the crystal would order only below about 10 K, if at all, unless other pairs of spins couple more strongly.", "The magnetic order is undecided, since the lowest states are too close to rank with confidence. One of them has opposed spins and no net moment, and the values are for another.", "This is the lowest state found from eight collinear starts. The list's distances and energies, per V, are from rougher runs with fewer k-points, on the structure relaxed from parallel spins. With the full k-points, and relaxed only where that promised a gain, the best other state lies within 0.1 meV per V of it. The gap depends on the order: in r²SCAN+U and on the same k-points, another state, with opposed spins and no net moment, has a gap that is 0.05 eV wider. The list leaves out the state without moments, which lies at +3278."]}}